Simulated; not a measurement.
{"formula": "Ti4NbN", "space_group": "C2/c", "property": "optical response and colour of a metal", "method": {"name": "r²SCAN", "program": "dft", "known_error": "In our tests on 21 metals, its reflectance near 633 nm missed the measured one by 4 percentage points in the median, but by 19 to 28 in copper, TiN and AuAl₂, and in an earlier test by 38 in VN."}, "notes": ["The spectrum is that of independent particles, without local fields or spin–orbit coupling. The free electrons' damping isn't calculated, but taken as 0.1 eV. The transitions between bands are smeared by 0.1 eV, and their lifetimes, which would smooth peaks and dips, are left out.", "A reflectance is a flat surface's at normal incidence, and the colour is that of its mirror reflection in daylight. They and ε are means over polarisations. The film is free-standing and has that mean ε, and the sunlight is AM1.5G. The sphere is far smaller than the wavelength, and a value for a range is a mean over photon energy. The dip is the lowest clear local minimum from 390 to 750 nm, and its place is only rough.", "The lowest plasmon is taken as the first energy at which ε₁ rises through zero with an ε₂ under 2, or under 5 if that zero is sharp. The strongest peak of energy loss can lie far higher. Over 8 eV ε₁ often grazes zero, so the plasmon can be many eV wide, and another zero could have counted. Its energy hasn't been tested against measurement."], "values": {"unscreened_plasma_energy_of_free_electrons_eV": 2.23, "least_unscreened_plasma_energy_over_polarisations_eV": 2.01, "polarisation_of_plasmon_and_onset": "in the direction in which the crystal conducts best", "lowest_plasmon_eV": 17.67, "interband_onset_eV": null, "reflectance_percent": {"450 nm": 50, "550 nm": 53, "633 nm": 54, "650 nm": 55}, "permittivity_at_633_nm": {"ε1": 0.96, "ε2": 22}, "dip_in_reflectance": {"wavelength_nm": 390, "reflectance_percent": 50}, "interband_ε2": {"0.5 eV": 87, "0.75 eV": 67, "1 eV": 43, "1.25 eV": 33, "1.5 eV": 26, "2 eV": 21, "3 eV": 16, "5 eV": 8.0}, "colour_CIELAB": {"L*": 78, "a*": -1, "b*": 3, "C*": 3}, "sunlight_absorbed_by_an_opaque_piece_percent": 41, "daylight_through_a_10_nm_film_percent": 22, "width_of_hyperbolic_range_eV": 0.0, "absorption_of_a_small_sphere_in_water_um2_per_um3": {"400 to 700 nm": 14, "700 to 1350 nm": 4.9}, "mean_interband_ε2_from_800_to_2500_nm": 49}, "structure": {"cell": {"a": 13.322, "b": 4.87, "c": 5.698, "beta": 98.61}, "sites": [["Ti", "8f", 0.1085, 0.0438, 0.9663], ["Ti", "8f", 0.1985, 0.4529, 0.6977], ["Nb", "4e", 0, 0.4701, 0.25], ["N", "4c", 0.25, 0.25, 0]], "relaxed_in": "r²SCAN", "starting_structure": "a calculated one from the Alexandria database"}, "ground_state": {"method": "r²SCAN", "program": "dft", "energy_above_hull_meV_per_atom": 60, "magnetic_order": "none"}, "notes_on_the_results": {"notes": ["The free electrons' plasma energy is 2.23 eV (2.6 at 12° from c, 2.1 at 20° from a and 2.0 along b). The plasmon is given for light polarised in the direction in which the crystal conducts best. That polarisation's ε₁ first rises through zero at 0.36 eV, but with an ε₂ of 104 that is too damped to count as a plasmon. The lowest zero that is sharp, or has little loss, is the plasmon at 17.67 eV.", "For light polarised in the direction in which the crystal conducts best, the ε₂ of the transitions between bands is already over 1 at 0.3 eV, the lowest energy that is looked at, so no onset is given. A clear window, in which it stays under 1 just above the plasmon, is looked for only where the plasmon lies under 5 eV.", "At 633 nm, by axis, ε is −0.63 + 22i at 29° from a, −0.30 + 20i along b and 3.8 + 23i at 21° from c.", "The absorption of a small sphere of it in water has no strong, clear peak between 0.5 and 5 eV, but rises to 65 μm² per μm³ by 5 eV. The sphere's plasmon needs ε₁ near −3.5 and a small ε₂.", "From 1.41 eV to 3.57 eV, ε₁ is negative for one polarisation and positive for another, and that is the widest of several such stretches. But to count as hyperbolic it has to be larger in size than ε₂ in both, and no such range is 0.05 eV wide. Within that stretch it comes nearest at 1.67 eV, where ε is −2.5 + 24i nearly perpendicular to the bc plane and 2.2 + 22i at 5° from c."]}, "run_times": {"this_property": ["r²SCAN single point with independent-particle optics (12 atoms, 384 k-points, 173 bands, k·p interpolation between the k-points): 61 s on 16 vCPUs (AMD EPYC)."]}}